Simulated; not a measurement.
{"formula": "Pt5Cu4Al", "space_group": "P4/mmm", "property": "relaxed structure and formation energy", "method": {"name": "r²SCAN", "program": "our DFT code", "known_error": "On alloys and other crystals with few anions or none in our tests, it missed measured formation enthalpies by 0.05 eV per atom and volumes by 1.5% on average. Its competing phases and elements may have used any of our builds. Put on one zero, their energies agreed within 0.13 meV per atom in nine of ten, but about one magnetic run in fifty ended in another state."}, "notes": ["A learned potential took the relaxation's first steps, and DFT finished it. No distortion of lower symmetry was looked for, except any that an order of spins or orbitals brings, so the crystal may be unstable against one.", "The values with spin–orbit coupling rest on a further run, with no atom moved. All the others leave it out. In our tests on six compounds, our DFT code and VASP differed by 0.01 eV per atom on average in the coupling's effect on the formation energy.", "The hull is built from a list of measured and predicted phases of these elements, in the same method. Most of those were relaxed by a learned potential and then loosely by DFT, which in a few left the potential's cell as it was.", "In our tests the cohesive energies of 22 transition metals missed by 0.4 eV per atom on average, and a compound carries its elements' errors in proportion.", "The states at the Fermi level are averaged over about 0.1 eV.", "A label such as Pt1 counts that element's sites, in the structure's order.", "The formation energy is relative to fcc Pt, fcc Cu and fcc Al.", "Our list of phases has no other structure of this formula, so none was compared."], "structure": {"cell": {"a": 3.04, "c": 14.63}, "sites": [["Pt", "1a", 0, 0, 0], ["Pt", "2g", 0, 0, 0.1994], ["Pt", "2g", 0, 0, 0.4008], ["Cu", "2h", 0.5, 0.5, 0.0992], ["Cu", "2h", 0.5, 0.5, 0.2957], ["Al", "1d", 0.5, 0.5, 0.5]], "relaxed_in": "r²SCAN", "before_relaxation": {"source": "a calculated one from the Alexandria database", "space_group": "P4/mmm", "cell": {"a": 3.079, "c": 14.729}, "sites": [["Pt", "1a", 0, 0, 0], ["Pt", "2g", 0, 0, 0.2], ["Pt", "2g", 0, 0, 0.4015], ["Cu", "2h", 0.5, 0.5, 0.0997], ["Cu", "2h", 0.5, 0.5, 0.2964], ["Al", "1d", 0.5, 0.5, 0.5]]}}, "values": {"formation_energy_eV_per_atom": -0.373, "energy_above_hull_meV_per_atom": 48, "cohesive_energy_eV_per_atom": 5.13, "band_gap_eV": 0.0, "states_at_fermi_level_per_eV_per_atom": 0.46, "unenhanced_sommerfeld_coefficient_mJ_per_K2_per_mol_of_atoms": 1.09, "density_g_per_cm3": 15.44, "volume_Å3_per_atom": 13.52, "magnetic_order": "none", "formation_energy_with_spin_orbit_eV_per_atom": -0.351, "band_gap_with_spin_orbit_eV": 0.0, "states_at_fermi_level_with_spin_orbit_per_eV_per_atom": 0.45, "dimensions_of_bonding": 3, "is_polar": false, "nearest_neighbours_Å": {"Pt–Cu": 2.57, "Pt–Al": 2.59}, "neighbours": {"Pt1": "8 Cu at 2.59 Å and 6 Pt (2 at 2.92 and 4 at 3.04 Å)", "Pt2": "8 Cu (4 at 2.57 and 4 at 2.60 Å) and 6 Pt (1 at 2.92, 1 at 2.95 and 4 at 3.04 Å)", "Pt3": "4 Al at 2.59 Å, 4 Cu at 2.64 Å and 6 Pt (1 at 2.90, 1 at 2.95 and 4 at 3.04 Å)", "Cu1": "8 Pt (4 at 2.59 and 4 at 2.60 Å) and 6 Cu (1 at 2.87, 1 at 2.90 and 4 at 3.04 Å)", "Cu2": "8 Pt (4 at 2.57 and 4 at 2.64 Å), 5 Cu (1 at 2.87 and 4 at 3.04 Å) and 1 Al at 2.99 Å", "Al": "8 Pt at 2.59 Å, 2 Cu at 2.99 Å and 4 Al at 3.04 Å"}, "lowest_mixture_of_other_formulas": [{"formula": "Pt4Cu3Al", "space_group": "I4/mmm", "share_of_atoms": 0.8, "formation_energy_eV_per_atom": -0.48, "structure_is_from": "Alexandria"}, {"formula": "PtCu", "space_group": "R-3m", "share_of_atoms": 0.2, "formation_energy_eV_per_atom": -0.184, "structure_is_from": "the Materials Project"}], "energy_above_that_mixture_meV_per_atom": 48}, "notes_on_the_results": {"notes": ["No lower state came from starting with parallel or opposed spins."]}, "run_times": {"relaxation_and_ground_state": ["The learned potential PET-MAD, first guess at the structure, which DFT may not use (10 atoms): 11 s on 4 vCPUs (AMD EPYC).", "Our DFT code, r²SCAN single point, 10 runs: from 6 s (10 atoms, 64 k-points, spin-polarised) to 25 s (20 atoms, 128 k-points, spin-polarised, light settings) on 4 vCPUs (AMD EPYC), summing to 2.6 min.", "Our DFT code, r²SCAN single point (20 atoms, 128 k-points, spin-polarised, light settings): 13 s on 16 vCPUs (AMD EPYC).", "Our DFT code, r²SCAN relaxation (10 atoms, 288 k-points, 7 steps): 17 s on 4 vCPUs (AMD EPYC).", "Our DFT code, r²SCAN single point with band energies (10 atoms, 324 k-points, bands at 169 k-points): 11 s on 16 vCPUs (AMD EPYC).", "Our DFT code, r²SCAN single point with density of states (10 atoms, 162 k-points, 1,296-point k-mesh for the density of states): 17 s on 4 vCPUs (AMD EPYC).", "Our DFT code, r²SCAN+SOC single point with density of states (10 atoms, 162 k-points, 1,296-point k-mesh for the density of states): 24 s on 16 vCPUs (AMD EPYC).", "Together these used 26 vCPU-minutes."]}}